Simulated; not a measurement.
{"formula": "LiAlI4", "space_group": "I-4", "property": "spin–orbit splittings at the band edges", "method": {"name": "r²SCAN with spin–orbit coupling", "program": "dft", "known_error": "In our tests on 11 semiconductors with no atom heavier than tellurium, r²SCAN's split-off energies were typically 5% under the measured ones (in Carrier and Wei, arXiv:cond-mat/0403409), while its gaps are usually too narrow, and its spin splittings have had only one test against measurement (Sakano et al., arXiv:1205.3005)."}, "notes": ["The bands, and so the gap, were made self-consistent with spin–orbit coupling, with no atom moved.", "Coordinates of k are in the reciprocal axes of the conventional cell.", "The remaining notes are on the crystal's structure and ground state.", "The gap of a halide in r²SCAN+rVV10 is typically 25 to 35% too narrow, by our tests.", "With spin–orbit coupling a gap in r²SCAN+rVV10 is usually too narrow, so it needn't be nearer the real one than the gap without."], "values": {"r²SCAN_gap_without_the_coupling_eV": 4.04, "r²SCAN_gap_with_the_coupling_eV": 3.81, "valence_top_at": "Γ", "conduction_bottom_at": "zone-boundary point k = (0, 0, 1)", "valence_spin_splitting_meV": 0, "valence_spin_splitting_coefficient_α_eV_Å": 0.07, "conduction_spin_splitting_meV": 0, "conduction_spin_splitting_coefficient_α_eV_Å": "under 0.05"}, "structure": {"cell": {"a": 6.295, "c": 11.6}, "sites": [["Li", "2a", 0, 0, 0], ["Al", "2c", 0, 0.5, 0.25], ["I", "8g", 0.226, 0.2514, 0.3734]], "relaxed_in": "r²SCAN+rVV10", "starting_structure": "a calculated one, made by putting other elements into a structure from the Materials Project or the Crystallography Open Database and relaxing it with the learned potential PET-OMat"}, "ground_state": {"method": "r²SCAN+rVV10", "program": "dft", "energy_above_hull_meV_per_atom": 6, "magnetic_order": "none"}, "notes_on_the_results": {"notes": ["Without the coupling, the valence edge at the zone-boundary point k = (0.5, 0.5, 0) has three levels within 444 meV. With it, the second pair of levels there lies 214 meV lower than the first, and the third 630 meV lower. The closest fit to one threefold level has a split-off energy of 405 meV. That doesn't count as a value, since levels so far apart may be unrelated, and fit by chance.", "Without the coupling, the conduction edge isn't a threefold level that lies clear of the other bands, so it gets no split-off energy.", "Spins at the valence edge: the band's two branches lie within 1 meV of each other. Near Γ they part by 2αk, with a linear coefficient α of 0.07 eV Å across [0 0 1] and next to nothing along it. The spins turn the opposite way to k as k goes round the point, in Dresselhaus's pattern. Their component along any one axis makes up at most 50% of their squared length, with each direction of k weighted by its splitting squared. Rashba's pattern makes up 0% of the spins' squared length, with the same weights.", "Spins at the conduction edge: the band's two branches lie within 1 meV of each other. Near the zone-boundary point k = (0, 0, 1) they have no splitting that is linear in k, or one with a coefficient under 0.05 eV Å. The fit gives about 0.044, which is too small to be resolved here.", "The remaining notes are on the crystal's structure and ground state.", "The crystal lies 6 meV per atom above another structure of this formula, one built by analogy with a form of LiGaI₄, in space group P2_1/c."]}, "run_times": {"this_property": ["r²SCAN single point, 2 runs (6 atoms): 7 s (200 k-points) and 9 s (36 k-points) on 4 vCPUs.", "r²SCAN single point with band energies, 2 runs (6 atoms, 36 k-points): 7 s (bands at 27 k-points) and 24 s (bands at 63 k-points) on 4 vCPUs.", "r²SCAN+SOC single point with band energies (6 atoms, 36 k-points, with a search for the band edges over many further k-points): 10 s on 16 vCPUs (AMD EPYC).", "Together these used 5.8 vCPU-minutes."]}}